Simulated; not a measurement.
{"formula": "Rh2FeSn", "space_group": "I4/mmm", "property": "electric field gradients and quadrupole couplings", "method": {"name": "r²SCAN", "program": "dft", "known_error": "In our tests on 74 crystals, none a known magnet or with a U, 83 quadrupole couplings lay typically 10% from the measured ones, but small ones can be far off, and in four salts with nearly degenerate d orbitals Fe's Mössbauer splittings were mostly 1.6 to 3 times too large."}, "notes": ["The gradients are for atoms at rest. Vzz is the tensor's principal value of largest size.", "Spin–orbit coupling is left out, which can move the gradients at and beside Sn. In our tests it moved some heavy elements' by next to nothing, and Bi's in Bi₂Se₃ by over half.", "The gradients are those of the magnetic state, whose order, uneven filling of the orbitals or slight distortion can give a site a gradient or an asymmetry that the structure's symmetry forbids. Where it makes a site's atoms differ, the largest is given.", "The remaining notes are on the crystal's structure and ground state.", "r²SCAN can give a metal moments that are too large, or that the real one lacks, and can choose the wrong order."], "caution": "Some of these results are doubtful; see the notes after them.", "values": {"sites": {"Rh": {"Vzz_1e21_V_per_m2": 1.72, "asymmetry": 0.02}, "Fe": {"Vzz_1e21_V_per_m2": -1.27, "asymmetry": 0.01, "Vzz_axis": "along c"}, "Sn": {"Vzz_1e21_V_per_m2": -2.81, "asymmetry": 0.02}}}, "structure": {"cell": {"a": 4.133, "c": 6.995}, "sites": [["Rh", "4d", 0, 0.5, 0.25], ["Fe", "2a", 0, 0, 0], ["Sn", "2b", 0, 0, 0.5]], "relaxed_in": "r²SCAN", "starting_structure": "a calculated one from the Alexandria database"}, "ground_state": {"method": "r²SCAN", "program": "dft", "energy_above_hull_meV_per_atom": 0, "magnetic_order": "ferromagnetic"}, "notes_on_the_results": {"notes": ["By Löwdin's projections, Fe's d orbitals hold 6.45 electrons, and dxy + dx²−y² − (dxz + dyz)/2 − dz² is +0.01, with z along the axis of Vzz. These counts move charge from anions to cations, so they compare only between sites with like neighbours, and to about 0.03 electron. A positive imbalance makes Vzz more positive, but uneven p orbitals, which aren't counted, often outweigh it.", "At Rh and Sn, a coarser mesh of k-points may change the gradient by up to a quarter, or by 0.04 × 10²¹ V/m² where it is small.", "The remaining notes are on the crystal's structure and ground state.", "The crystal's relaxation began in space group Pmmn with 8 atoms in the primitive cell, and ended within 0.03 Å of the higher symmetry of space group I4/mmm.", "Learned potentials relaxed some other structures of this formula and put them higher, and DFT didn't calculate them, so one may still be lower."]}, "run_times": {"this_property": ["r²SCAN single point with electric field gradients, 2 runs (16 atoms, spin-polarised): 74 s (360 k-points) and 1.9 min (784 k-points) on 16 vCPUs (Intel Xeon).", "r²SCAN single point (16 atoms, 360 k-points, spin-polarised): 78 s on 16 vCPUs (Intel Xeon).", "Together these used 72 vCPU-minutes."]}}